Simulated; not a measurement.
{"formula": "Ti6MnCu", "space_group": "I4/mmm", "property": "Bader charges", "method": {"name": "r²SCAN, with Bader's analysis of the density", "program": "our DFT code", "known_error": "In our tests on over 100 crystals, our DFT code's and VASP's mean charges of an element differed by 0.01 e in the median, and by about 0.3 e at most, in perchlorates, where our DFT code's match a calculation with all the electrons."}, "notes": ["Sites are numbered by element in the order of the structure's list, and are given only where an element's atoms differ by 0.05 e or more.", "A Bader charge is not an oxidation state: in a salt it's usually smaller, and in an alloy it also counts how the atoms share the space.", "Our own script averages the atoms' charges, and gives any maximum of the density on a bond between two like atoms of a non-metal or metalloid to those atoms.", "Electrons between the atoms, as in an electride, count as an atom's unless the density has a maximum there."], "caution": "The crystal's structure or ground state is in some doubt; see the notes after the results.", "values": {"mean_charges_e": {"Ti": 0.47, "Mn": -1.46, "Cu": -1.36}, "charges_of_unlike_sites_e": {"Ti1": 0.02, "Ti2": 0.7}, "mean_basin_volumes_Å3": {"Ti": 14.5, "Mn": 18.7, "Cu": 17.4}}, "structure": {"cell": {"a": 4.223, "c": 13.848}, "sites": [["Ti", "4e", 0, 0, 0.2463], ["Ti", "8g", 0, 0.5, 0.1098], ["Mn", "2a", 0, 0, 0], ["Cu", "2b", 0, 0, 0.5]], "relaxed_in": "r²SCAN", "starting_structure": "a calculated one from the Alexandria database"}, "ground_state": {"method": "r²SCAN", "program": "our DFT code", "energy_above_hull_meV_per_atom": 62, "magnetic_order": "antiferromagnetic"}, "notes_on_the_results": {"notes": ["The remaining notes are on the crystal's structure and ground state.", "DFT often gives a metal weak moments that the real one lacks, so this one's may not be real."]}, "run_times": {"this_property": ["Our DFT code, r²SCAN single point with Bader charges (16 atoms, 392 k-points, spin-polarised): 34 s on 16 vCPUs (AMD EPYC)."]}}